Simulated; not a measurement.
{"formula": "BaFeCl4", "space_group": "I4_122", "property": "band gap", "method": {"name": "HSE06, without phonons or spin–orbit coupling", "program": "dft", "known_error": "In our tests on 44 magnetic insulators of 3d metals, HSE06 missed the measured gap, mostly an edge of absorption, by 0.7 eV on average, and was usually too wide."}, "notes": ["HSE06's band edges were sought on its k-mesh, at points where the ground state's bands lie at or near their edges, and where its own levels pointed to a narrower gap. So a place that symmetry doesn't fix is usually taken from those bands, and is only rough.", "Excitations within a partly filled d shell can absorb light far below this gap.", "Coordinates of k are in the reciprocal axes of the conventional cell.", "The remaining notes are on the crystal's structure and ground state.", "r²SCAN+U+rVV10 can choose the wrong magnetic order, or give one to a crystal that really has none.", "With a U, an order of the d orbitals can distort a crystal far more than it really does."], "structure": {"cell": {"a": 9.629, "c": 8.294}, "sites": [["Ba", "4a", 0, 0, 0], ["Fe", "4b", 0, 0, 0.5], ["Cl", "16g", 0.0068, 0.1839, 0.3211]], "relaxed_in": "r²SCAN+U+rVV10 (U = 2.5 eV on Fe)", "starting_structure": "a calculated one from the Alexandria database"}, "values": {"band_gap_eV": 3.65, "gap_type": "indirect", "valence_top_at": "near k = (0.5, 0.5, 0.46)", "conduction_bottom_at": "Γ", "least_direct_gap_eV": 3.72, "least_direct_gap_at": "Γ", "sizes_of_the_largest_moments_within_atomic_spheres_μB": {"Fe": 3.51}}, "ground_state": {"method": "r²SCAN+U+rVV10", "program": "dft", "energy_above_hull_meV_per_atom": 82, "band_gap_eV": 2.96, "magnetic_order": "antiferromagnetic"}, "notes_on_the_results": {"notes": ["The remaining notes are on the crystal's structure and ground state.", "The crystal's relaxation began in space group I4_1/amd with 12 atoms in the primitive cell, and didn't keep that symmetry."]}, "run_times": {"this_property": ["HSE06 single point with band energies (12 atoms, 3×3×3 k-mesh, bands at 5 k-points, spin-polarised): 94 s on 16 vCPUs (Intel Xeon)."]}}